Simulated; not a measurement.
{"formula": "KLuW2O8", "space_group": "C2/c", "property": "sound speeds, the Debye temperature, and rough estimates of the thermal conductivity", "method": {"name": "Christoffel's equation for sound, starting from the crystal as relaxed in vdW-DF-cx", "program": "VASP 6.6.1", "run_in": "vdW-DF-cx", "by_quantity": ["Debye temperature, longitudinal speed of sound, transverse speed of sound: vdW-DF-cx, from the elastic constants"], "in_general": "The elastic constants, from strained cells in the ground state's own method, give the speeds and the Debye temperature. Cahill's model gives the conductivity of a glass, and Slack's formula a rough one for the crystal, with no scattering calculated and the anharmonicity guessed from Poisson's ratio. In our test on 51 measured crystals, with r²SCAN's elastic constants, Slack's was typically off by a factor of 2.6, either way. The ground state's own program gives the stresses. Our own scripts fit the elastic constants to them, and apply the published formulas."}, "values": {"longitudinal_sound_speed_of_a_polycrystal_in_km/s": 4.54, "shear_sound_speed_of_a_polycrystal_in_km/s": 2.32, "Debye_mean_of_the_sound_speeds_in_km/s": 2.54, "highest_sound_speed_in_any_direction_in_km/s": 5.18, "lowest_sound_speed_in_any_direction_in_km/s": 1.36, "acoustic_impedance_of_a_polycrystal_in_MRayl": 34.9, "Debye_temperature_from_the_elastic_constants_in_K": 323, "least_lattice_thermal_conductivity_at_300_K_by_Cahill's_model_in_W/(m_K)": 0.85, "lattice_thermal_conductivity_at_300_K_by_Slack's_formula_in_W/(m_K)": 1.5}, "structure": {"cell": {"a": 10.592, "b": 10.246, "c": 7.457, "beta": 130.64}, "sites": [["K", "4e", 0, 0.2013, 0.25], ["Lu", "4e", 0, 0.7724, 0.25], ["W", "8f", 0.1979, 0.5009, 0.2341], ["O", "8f", 0.0222, 0.3898, 0.9683], ["O", "8f", 0.1237, 0.084, 0.6876], ["O", "8f", 0.1918, 0.4244, 0.4464], ["O", "8f", 0.2215, 0.1598, 0.1214]], "relaxed_in": "vdW-DF-cx", "starting_structure": "a measured one from the Crystallography Open Database"}, "notes_on_the_results": {"notes": ["Sound, from the elastic constants by VASP's vdW-DF-cx: in a polycrystal 4.54 km/s lengthwise and 2.32 in shear, from a bulk modulus of 104 GPa, a shear modulus of 41.2 GPa and a density of 7.68 g/cm³. Its acoustic impedance is 34.9 MRayl.", "The three waves' speeds in km/s are 4.21, 2.88 and 1.73 along a; 4.80, 3.05 and 1.36 along b; 4.92, 2.94 and 2.44 along c. Over all directions they range from 1.36 to 5.18.", "Debye temperature: 323 K, from a mean speed of 2.54 km/s, which is over the single crystal's directions and weights the slowest waves most.", "Cahill's model gives 0.85 W/(m K) at 300 K for the conductivity that its lattice would have as a glass, which is roughly the least that it could have.", "Slack's formula gives 1.5 W/(m K) at 300 K, for 24 atoms in the primitive cell and a Grüneisen parameter of 1.94, which is only guessed from Poisson's ratio, 0.32. No scattering of phonons was calculated."]}, "run_times": {"this_calculation": ["The learned potential PET-OMat, finite-difference Hessian to precondition DFT's relaxation, 9 runs (24 atoms): 10 to 15 s each on 4 vCPUs (AMD EPYC), summing to 2.0 min.", "VASP, vdW-DF-cx relaxation in a fixed cell for the elastic constants, 9 runs (24 atoms, 60 k-points): from 5.3 min (2 steps) to 20 min (5 steps) on 32 vCPUs, summing to 1.8 h.", "Together these used 58 vCPU-hours."]}}